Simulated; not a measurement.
{"formula": "Sr8Ir2In", "space_group": "C2/m", "property": "Bader charges", "method": {"name": "r²SCAN, with Bader's analysis of the density", "program": "our DFT code", "known_error": "In our tests on over 100 crystals, our DFT code's and VASP's mean charges of an element differed by 0.01 e in the median, and by about 0.3 e at most, in perchlorates, where our DFT code's match a calculation with all the electrons."}, "notes": ["Sites are numbered by element in the order of the structure's list, and are given only where an element's atoms differ by 0.05 e or more.", "A Bader charge is not an oxidation state: in a salt it's usually smaller, and in an alloy it also counts how the atoms share the space.", "Our own script averages the atoms' charges, and gives any maximum of the density on a bond between two like atoms of a non-metal or metalloid to those atoms.", "Electrons between the atoms, as in an electride, count as an atom's unless the density has a maximum there.", "The values leave out spin–orbit coupling."], "caution": "The crystal's structure or ground state is in some doubt; see the notes after the results.", "values": {"mean_charges_e": {"Sr": 1.04, "Ir": -2.95, "In": -2.45}, "charges_of_unlike_sites_e": {"Sr1": 1.09, "Sr2": 0.99, "Sr3": 1.05}, "mean_basin_volumes_Å3": {"Sr": 26.9, "Ir": 56.1, "In": 72.4}}, "structure": {"cell": {"a": 9.65, "b": 14.065, "c": 6.038, "beta": 102.47}, "sites": [["Sr", "4g", 0, 0.2483, 0], ["Sr", "4i", 0.3818, 0, 0.2148], ["Sr", "8j", 0.1925, 0.1366, 0.5792], ["Ir", "4h", 0, 0.3152, 0.5], ["In", "2a", 0, 0, 0]], "relaxed_in": "r²SCAN", "starting_structure": "a calculated one from the Alexandria database"}, "ground_state": {"method": "r²SCAN", "program": "our DFT code", "energy_above_hull_meV_per_atom": 84, "magnetic_order": "ferromagnetic", "kind_of_order_is_decided_in_this_method": false}, "notes_on_the_results": {"notes": ["The remaining notes are on the crystal's structure and ground state.", "The magnetic order is undecided, since no order with opposed spins was tried. DFT often gives a metal weak moments that the real one lacks, so this one's may not be real."]}, "run_times": {"this_property": ["Our DFT code, r²SCAN single point with Bader charges (11 atoms, 240 k-points, spin-polarised): 96 s on 16 vCPUs (AMD EPYC)."]}}